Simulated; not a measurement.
{"formula": "Ba2LaBiO6", "space_group": "I4/m", "property": "electric field gradients and quadrupole couplings", "method": {"name": "r²SCAN", "program": "dft", "known_error": "In our tests on 74 crystals, 83 quadrupole couplings of various elements lay typically 10% from the measured ones, and within 25% four times in five, though small ones can be far off."}, "notes": ["The gradients are for atoms at rest. Vzz is the tensor's principal value of largest size. A coupling is the size of eQVzz/h, for the isotope's tabulated quadrupole moment Q (Stone, IAEA, INDC(NDS)-0833, 2021, and for Bi arXiv:2503.19488). A site's number counts its element's sites in the structure's order. The gradients are calculated with harder PAW data than usual, which can change the gradients at elements other than Bi by about a tenth.", "Spin–orbit coupling is left out, which can move the gradients at and beside Bi. In our tests it moved some heavy elements' by next to nothing, and Bi's in Bi₂Se₃ by over half.", "The remaining notes are on the crystal's structure and ground state.", "The gap in r²SCAN is typically 20 to 30% too narrow, by our tests."], "values": {"sites": {"Ba": {"Vzz_1e21_V_per_m2": -11.1, "asymmetry": 0.0, "isotope": "137Ba", "quadrupole_coupling_size_MHz": 63.3, "highest_NQR_line_MHz": 31.7}, "La": {"Vzz_1e21_V_per_m2": -0.141, "asymmetry": 0.0, "isotope": "139La", "quadrupole_coupling_size_MHz": 0.703, "highest_NQR_line_MHz": 0.151}, "Bi": {"Vzz_1e21_V_per_m2": -0.115, "asymmetry": 0.0, "Vzz_axis": "along c (towards a neighbouring O)", "isotope": "209Bi", "quadrupole_coupling_size_MHz": 1.18, "highest_NQR_line_MHz": 0.196}, "O1": {"Vzz_1e21_V_per_m2": 6.86, "asymmetry": 0.0, "isotope": "17O", "quadrupole_coupling_size_MHz": 4.25, "highest_NQR_line_MHz": 1.27}, "O2": {"Vzz_1e21_V_per_m2": 7.87, "asymmetry": 0.15, "isotope": "17O", "quadrupole_coupling_size_MHz": 4.87, "highest_NQR_line_MHz": 1.46}}}, "structure": {"cell": {"a": 6.188, "c": 8.9}, "sites": [["Ba", "4d", 0, 0.5, 0.25], ["La", "2a", 0, 0, 0], ["Bi", "2b", 0, 0, 0.5], ["O", "4e", 0, 0, 0.2633], ["O", "8h", 0.2104, 0.3202, 0]], "relaxed_in": "r²SCAN", "starting_structure": "a calculated one from the Open Quantum Materials Database"}, "ground_state": {"method": "r²SCAN", "program": "dft", "energy_above_hull_meV_per_atom": 0, "magnetic_order": "none"}, "notes_on_the_results": {"notes": ["By Löwdin's projections, Bi's p orbital along the axis of Vzz holds 0.57 electrons, and the two across it 0.58 each on average. These counts move charge from anions to cations, so they compare only between sites with like neighbours, and to about 0.03 electron. In our tests an imbalance of under 0.2 electron followed the gradient poorly."]}, "run_times": {"this_property": ["r²SCAN single point with electric field gradients (10 atoms, 6×6×6 k-mesh, 800 eV cutoff): 25 s on 4 vCPUs (AMD EPYC).", "r²SCAN single point (10 atoms, 6×6×6 k-mesh): 10 s on 4 vCPUs (AMD EPYC).", "Together these used 2.3 vCPU-minutes."]}}